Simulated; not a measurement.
{"formula": "CuVS3", "space_group": "Pnma", "property": "band gap", "method": {"name": "HSE06, without phonons or spin–orbit coupling, but for the values that name the coupling", "program": "dft", "known_error": "In our tests on nine compounds of Cu with an early transition metal, HSE06 was usually too wide, by 0.3 eV on average, and in two such oxides of Ag it was within 0.25."}, "notes": ["HSE06's band edges were sought on its k-mesh, at points where the ground state's bands lie at or near their edges, and where its own levels pointed to a narrower gap. So a place that symmetry doesn't fix is usually taken from those bands, and is only rough.", "The change that spin–orbit coupling makes to the gap is from HSE06 made self-consistent with it.", "Coordinates of k are in the reciprocal axes of the conventional cell."], "values": {"band_gap_eV": 0.74, "gap_type": "indirect", "valence_top_at": "near k = (0, 0.11, 0)", "conduction_bottom_at": "zone-boundary point k = (0.5, 0, 0.5)", "least_direct_gap_eV": 0.83, "least_direct_gap_at": "near k = (0, 0.1, 0)", "band_gap_with_spin_orbit_eV": 0.74, "least_direct_gap_with_spin_orbit_eV": 0.82}, "structure": {"cell": {"a": 9.354, "b": 3.356, "c": 11.495}, "sites": [["Cu", "4c", 0.233, 0.25, 0.2143], ["V", "4c", 0.392, 0.25, 0.8704], ["S", "4c", 0.2736, 0.25, 0.4051], ["S", "4c", 0.4234, 0.25, 0.0957], ["S", "4c", 0.4229, 0.25, 0.6832]], "relaxed_in": "r²SCAN", "starting_structure": "a calculated one from the Alexandria database"}, "ground_state": {"method": "r²SCAN", "program": "dft", "energy_above_hull_meV_per_atom": 81, "band_gap_eV": 0.15, "magnetic_order": "none"}, "run_times": {"this_property": ["HSE06 single point with band energies, 6 runs (20 atoms): from 21 s (12 k-points, bands at 6 k-points) to 60 s (48 k-points, bands at 8 k-points) on 16 vCPUs (AMD EPYC), summing to 3.8 min.", "HSE06 single point, 2 runs (20 atoms): 20 s (12 k-points) and 40 s (48 k-points) on 16 vCPUs (AMD EPYC).", "r²SCAN+SOC single point with band energies (20 atoms, 40 k-points, with a search for the band edges over many further k-points): 37 s on 16 vCPUs (AMD EPYC).", "HSE06+SOC single point with band energies, 3 runs (20 atoms, 12 k-points): from 68 s (bands at 2 k-points) to 2.1 min (bands at 7 k-points) on 32 vCPUs (AMD EPYC), summing to 5.3 min.", "Together these used 4.2 vCPU-hours."]}}